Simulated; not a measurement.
{"formula": "AlCrO4", "space_group": "Cmmm", "property": "magnetic ground state among collinear orders", "method": {"name": "r²SCAN+U (U = 1 eV on Cr)", "program": "dft", "known_error": "On oxides and halides with a U in our tests, it told rightly whether a magnet has a net moment or is an antiferromagnet in 158 of 184, missed measured ordered moments by 0.3 μB on average, and gave an order to 10 of 11 that really have none. Its competing phases and elements may have used any of our builds. Put on one zero, their energies agreed within 0.13 meV per atom in nine of ten, but about one magnetic run in fifty ended in another state."}, "notes": ["The moments are spins alone, and a site's is that within a sphere whose radius is about 0.4 of its atom's shortest bond.", "A label such as O1 counts that element's sites, in the structure's order.", "The polarisation is averaged over about 0.1 eV."], "caution": "Some of these results are doubtful; see the notes after them.", "values": {"magnetic_order": "ferromagnetic", "kind_of_order_is_decided_in_this_method": true, "net_moment_μB_per_formula_unit": 1.0, "magnetisation_T": 0.21, "site_moments_μB": {"Cr": 1.23, "O1": -0.13, "O2": -0.1}, "spin_polarisation_at_fermi_level_percent": 100, "whole_band_gap_of_the_insulating_spin_eV": 1.95, "list_of_orders": [{"order": "parallel spins", "energy_meV_per_magnetic_atom": 0}, {"order": "spins opposed in none of the Cr–Cr pairs at 2.86 Å, half at 4.37 Å and none at 6.10 Å", "energy_meV_per_magnetic_atom": 13.7}, {"order": "spins opposed in none of the Cr–Cr pairs at 2.86 Å, half at 4.37 Å and all at 6.10 Å", "energy_meV_per_magnetic_atom": 14.9}, {"order": "spins opposed in none of the Cr–Cr pairs at 2.86 Å, all at 4.37 Å and none at 6.10 Å", "energy_meV_per_magnetic_atom": 20}, {"order": "spins opposed in all of the Cr–Cr pairs at 2.86 Å, half at 4.37 Å and all at 6.10 Å", "energy_meV_per_magnetic_atom": 42}]}, "structure": {"cell": {"a": 6.098, "b": 6.255, "c": 2.857}, "sites": [["Al", "2a", 0, 0, 0], ["Cr", "2c", 0.5, 0, 0.5], ["O", "4h", 0.2024, 0, 0.5], ["O", "4i", 0, 0.3034, 0]], "relaxed_in": "r²SCAN+U (U = 1 eV on Cr)", "starting_structure": "a calculated one from the Alexandria database"}, "ground_state": {"method": "r²SCAN+U", "program": "dft", "energy_above_hull_meV_per_atom": 105}, "notes_on_the_results": {"notes": ["By their coarse meshes of k-points, the list's energies can be several meV off.", "This is the lowest state found from 14 collinear starts. The list's distances and energies, per Cr, are from rougher runs with fewer k-points, on the structure relaxed from parallel spins. With the two compared states relaxed and with the full k-points, the best other state of short period (spins opposed in none of the pairs at 2.86 Å, half at 4.37 Å and all at 6.10 Å) lies 12.6 meV per Cr higher. An order that turns over less often, as with two layers up and two down, or unevenly, as with one spin in four, lies closer to parallel spins, at +11.8 meV per Cr with the full k-points, but isn't counted as the best other state. The list leaves out further states, from +23 up.", "The electrons with a U may settle in several states, and this is the lowest that a search found in this cell.", "It is a half-metal, with its gap in the minority spin.", "The crystal comes out as a metal with its U, which suits insulators: a U favours moments, and an order of charges or orbitals that would open a gap can be missed."]}}